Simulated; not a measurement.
{"formula": "ZrMnAl", "space_group": "Amm2", "property": "electric field gradients and quadrupole couplings", "method": {"name": "r²SCAN", "program": "dft", "known_error": "In our tests on 74 crystals, none a known magnet or with a U, 83 quadrupole couplings lay typically 10% from the measured ones, but small ones can be far off, and in four salts with nearly degenerate d orbitals Fe's Mössbauer splittings were mostly 1.6 to 3 times too large."}, "notes": ["The gradients are for atoms at rest. Vzz is the tensor's principal value of largest size. A coupling is the size of eQVzz/h, for the isotope's tabulated quadrupole moment Q (Stone, IAEA, INDC(NDS)-0833, 2021). A site's number counts its element's sites in the structure's order.", "The gradients are those of the magnetic state, whose order, uneven filling of the orbitals or slight distortion can give a site a gradient or an asymmetry that the structure's symmetry forbids. Where it makes a site's atoms differ, the largest is given. An NQR line leaves out the hyperfine field of that order, which would split it.", "The remaining notes are on the crystal's structure and ground state.", "r²SCAN can give a metal moments that are too large, or that the real one lacks, and can choose the wrong order.", "r²SCAN's large moments on Mn made several metals' volumes over 5% too large in our tests."], "caution": "The crystal's structure or ground state is in some doubt; see the notes after the results.", "structure": {"cell": {"a": 8.558, "b": 5.341, "c": 9.063}, "sites": [["Zr", "4c", 0.1825, 0, 0], ["Zr", "4c", 0.3153, 0, 0.3308], ["Mn", "2a", 0, 0, 0.4956], ["Mn", "2b", 0.5, 0, 0.8309], ["Mn", "4d", 0, 0.2424, 0.2547], ["Al", "4c", 0.244, 0, 0.6664], ["Al", "4e", 0.5, 0.2429, 0.0756]], "relaxed_in": "r²SCAN", "starting_structure": "a calculated one from the Materials Project"}, "values": {"sites": {"Zr1": {"Vzz_1e21_V_per_m2": -2.21, "asymmetry": 0.29, "isotope": "91Zr", "quadrupole_coupling_size_MHz": 9.39, "highest_NQR_line_MHz": 2.77}, "Zr2": {"Vzz_1e21_V_per_m2": 2.6, "asymmetry": 0.06, "isotope": "91Zr", "quadrupole_coupling_size_MHz": 11.1, "highest_NQR_line_MHz": 3.31}, "Mn1": {"Vzz_1e21_V_per_m2": 1.95, "asymmetry": 0.66, "isotope": "55Mn", "quadrupole_coupling_size_MHz": 15.6, "highest_NQR_line_MHz": 4.35}, "Mn2": {"Vzz_1e21_V_per_m2": -1.56, "asymmetry": 0.57, "isotope": "55Mn", "quadrupole_coupling_size_MHz": 12.4, "highest_NQR_line_MHz": 3.53}, "Mn3": {"Vzz_1e21_V_per_m2": 1.55, "asymmetry": 0.12, "isotope": "55Mn", "quadrupole_coupling_size_MHz": 12.3, "highest_NQR_line_MHz": 3.69}, "Al1": {"Vzz_1e21_V_per_m2": -0.85, "asymmetry": 0.07, "Vzz_axis": "at 13° to its shortest bond (to Mn)", "isotope": "27Al", "quadrupole_coupling_size_MHz": 3.0, "highest_NQR_line_MHz": 0.899}, "Al2": {"Vzz_1e21_V_per_m2": -1.16, "asymmetry": 0.35, "Vzz_axis": "along c", "isotope": "27Al", "quadrupole_coupling_size_MHz": 4.1, "highest_NQR_line_MHz": 1.2}}}, "ground_state": {"method": "r²SCAN", "program": "dft", "energy_above_hull_meV_per_atom": 31, "magnetic_order": "ferrimagnetic", "kind_of_order_is_decided_in_this_method": false}, "notes_on_the_results": {"notes": ["By Löwdin's projections, Al1's p orbital along the axis of Vzz holds 0.98 electrons, and the two across it 0.88 each on average; Al2's p orbital along the axis of Vzz holds 0.97 electrons, and the two across it 0.81 each on average. These counts move charge from anions to cations, so they compare only between sites with like neighbours, and to about 0.03 electron. In our tests an imbalance of under 0.2 electron followed the gradient poorly.", "At Zr1, Zr2, Mn1, Mn2 and Mn3, a coarser mesh of k-points may change the gradient by up to a quarter, or by 0.04 × 10²¹ V/m² where it is small.", "The remaining notes are on the crystal's structure and ground state.", "The crystal lies 31 meV per atom above another structure of this formula, one from our own calculations in space group Cmcm.", "The magnetic order is undecided, since the lowest states are too close to rank with confidence.", "Against the structure on which the magnetic orders were first compared, the lowest one's relaxation strains the crystal by up to 1.0% and shifts atoms by up to 0.09 Å."]}, "run_times": {"this_property": ["r²SCAN single point with electric field gradients, 2 runs (12 atoms, spin-polarised): 46 s (500 k-points) and 96 s (1,008 k-points) on 16 vCPUs (AMD EPYC).", "r²SCAN single point (12 atoms, 500 k-points, spin-polarised): 51 s on 16 vCPUs (AMD EPYC).", "Together these used 51 vCPU-minutes."]}}